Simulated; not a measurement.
{"formula": "Sc2MgMnC", "space_group": "P4/mmm", "property": "optical response and colour of a metal", "method": {"name": "r²SCAN", "program": "dft", "known_error": "In our tests on 21 metals, its reflectance near 633 nm missed the measured one by 4 percentage points in the median, but by 19 to 28 in copper, TiN and AuAl₂, and in an earlier test by 38 in VN."}, "notes": ["The spectrum is that of independent particles, without local fields or spin–orbit coupling. The free electrons' damping isn't calculated, but taken as 0.1 eV. The transitions between bands are smeared by 0.1 eV, and their lifetimes, which would smooth peaks and dips, are left out.", "A reflectance is a flat surface's at normal incidence, and the colour is that of its mirror reflection in daylight. They and ε are means over polarisations. The film is free-standing and has that mean ε, and the sunlight is AM1.5G. The sphere is far smaller than the wavelength, and a value for a range is a mean over photon energy. The dip is the lowest clear local minimum from 390 to 750 nm, and its place is only rough.", "These are the figures of the magnetic order that is given, and can change much with that order. The plasma energy and colour can be far off if the moments are false.", "The lowest plasmon is taken as the first energy at which ε₁ rises through zero with an ε₂ under 2, or under 5 if that zero is sharp. The strongest peak of energy loss can lie far higher. Over 8 eV ε₁ often grazes zero, so the plasmon can be many eV wide, and another zero could have counted. Its energy hasn't been tested against measurement.", "The remaining notes are on the crystal's structure and ground state.", "r²SCAN can give a metal moments that are too large, or that the real one lacks, and can choose the wrong order."], "values": {"unscreened_plasma_energy_of_free_electrons_eV": 2.59, "least_unscreened_plasma_energy_over_polarisations_eV": 2.51, "polarisation_of_plasmon_and_onset": "none, as they are those of the mean ε", "lowest_plasmon_eV": 13.78, "interband_onset_eV": null, "reflectance_percent": {"450 nm": 44, "550 nm": 47, "633 nm": 51, "650 nm": 49}, "permittivity_at_633_nm": {"ε1": 2.2, "ε2": 19}, "dip_in_reflectance": {"wavelength_nm": 700, "reflectance_percent": 46}, "interband_ε2": {"0.5 eV": 25, "0.75 eV": 16, "1 eV": 20, "1.25 eV": 22, "1.5 eV": 23, "2 eV": 18, "3 eV": 11, "5 eV": 6.2}, "colour_CIELAB": {"L*": 75, "a*": 2, "b*": 4, "C*": 4}, "sunlight_absorbed_by_an_opaque_piece_percent": 51, "daylight_through_a_10_nm_film_percent": 30, "width_of_hyperbolic_range_eV": 0.0, "absorption_of_a_small_sphere_in_water_um2_per_um3": {"400 to 700 nm": 18, "700 to 1350 nm": 5.7}, "mean_interband_ε2_from_800_to_2500_nm": 20}, "structure": {"cell": {"a": 4.616, "c": 3.992}, "sites": [["Sc", "2e", 0, 0.5, 0.5], ["Mg", "1a", 0, 0, 0], ["Mn", "1c", 0.5, 0.5, 0], ["C", "1d", 0.5, 0.5, 0.5]], "relaxed_in": "r²SCAN", "starting_structure": "a calculated one from the Alexandria database"}, "ground_state": {"method": "r²SCAN", "program": "dft", "energy_above_hull_meV_per_atom": 23, "magnetic_order": "antiferromagnetic"}, "notes_on_the_results": {"notes": ["The free electrons' plasma energy is 2.59 eV (2.5 across c and 2.7 along c). The mean ε₁ first rises through zero at 0.67 eV, but with an ε₂ of 20 that is too damped to count as a plasmon. The lowest zero that is sharp, or has little loss, is the plasmon at 13.78 eV.", "Up to 8 eV, the mean ε₂ of the transitions between bands has local peaks of 22 at 1.4 eV and 8.2 at 5.7 eV. It is already over 1 at 0.3 eV, the lowest energy that is looked at, so no onset is given. A clear window, in which it stays under 1 just above the plasmon, is looked for only where the plasmon lies under 5 eV.", "At 633 nm, depending on the polarisation, it reflects 48% across c and 56% along c, a contrast of 8 points.", "The absorption of a small sphere of it in water has no strong, clear peak between 0.5 and 5 eV, but rises to 57 μm² per μm³ by 5 eV. The sphere's plasmon needs ε₁ near −3.5 and a small ε₂.", "From 3.67 eV to 4.35 eV, ε₁ is negative for one polarisation and positive for another, and that is the widest of several such stretches. But to count as hyperbolic it has to be larger in size than ε₂ in both, and no such range is 0.05 eV wide. Within that stretch it comes nearest at 3.84 eV, where ε is 1.7 + 6.0i across c and −1.8 + 7.0i along c."]}, "run_times": {"this_property": ["r²SCAN single point with independent-particle optics (10 atoms, 512 k-points, 133 bands, k·p interpolation between the k-points, spin-polarised): 3.0 min on 4 vCPUs (AMD EPYC)."]}}